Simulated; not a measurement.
{"formula": "ZrVMn4", "space_group": "R3m", "property": "plasma frequency and Fermi velocity", "method": {"name": "r²SCAN", "program": "The DFT code and BoltzTraP2 26.3.1", "known_error": "In our tests on 28 metals, its plasma frequencies missed the measured ones by 13% in the median and were mostly too high, most of all in the magnets Fe and FeSn, at 1.7 and 2.6 times the measured."}, "notes": ["BoltzTraP2 interpolated the bands from 231 irreducible k-points. The sums over the Fermi surface are at 300 K, without spin–orbit coupling. The plasma frequency is Drude's, unscreened. All electrons are taken to have one mean free path λ, which isn't calculated. Correlations that make electrons heavier are left out.", "These are the figures of the magnetic order that is given, and can change much with that order.", "The remaining notes are on the crystal's structure and ground state.", "r²SCAN can give a metal moments that are too large, or that the real one lacks, and can choose the wrong order.", "r²SCAN's large moments on Mn made several metals' volumes over 5% too large in our tests."], "caution": "The crystal's structure or ground state is in some doubt; see the notes after the results.", "values": {"plasma_frequency_eV": 3.23, "rms_fermi_velocity_1e5_m_per_s": 2.84, "resistivity_times_mean_free_path_1e-16_ohm_m2": 14.2, "lowest_plasma_frequency_eV": 3.05, "highest_plasma_frequency_eV": 3.56, "resistivity_times_mean_free_path_along_best_axis_1e-16_ohm_m2": 11.9, "resistivity_times_mean_free_path_along_worst_axis_1e-16_ohm_m2": 15.7, "spin_polarisation_of_current_percent": 27}, "structure": {"cell": {"a": 5.162, "c": 11.908}, "sites": [["Zr", "3a", 0, 0, 0], ["V", "3a", 0, 0, 0.2552], ["Mn", "3a", 0, 0, 0.6282], ["Mn", "9b", 0.1668, 0.8332, 0.4617]], "relaxed_in": "r²SCAN", "starting_structure": "a calculated one from the Alexandria database"}, "ground_state": {"method": "r²SCAN", "program": "dft", "energy_above_hull_meV_per_atom": 141, "magnetic_order": "ferrimagnetic"}, "notes_on_the_results": {"notes": ["The plasma frequency is 3.05 eV in the ab plane and 3.56 along c, with a root mean square of 3.23.", "The resistivity times λ is 15.7 × 10⁻¹⁶ Ω m² in the ab plane and 11.9 along c, with a harmonic mean of 14.2.", "The mean plasma frequency is 2.57 eV for the majority spin and 1.95 eV for the minority spin, which add in squares. In these sums the two spins have 0.46 and 0.29 states per eV and atom, with root-mean-square velocities of 2.91 and 2.75 × 10⁵ m/s. With one relaxation time, the current's spin polarisation is 27%, in favour of the majority spin.", "The remaining notes are on the crystal's structure and ground state.", "The crystal's relaxation began in space group F-43m with 6 atoms in the primitive cell, and didn't keep that symmetry.", "Against the structure on which the magnetic orders were first compared, the lowest one's relaxation strains the crystal by up to 4.1%."]}, "run_times": {"this_property": ["r²SCAN single point with band energies, 3 runs (6 atoms, 1,024 k-points, spin-polarised): from 25 s (bands at 320 k-points) to 38 s (bands at 231 k-points) on 16 vCPUs (Intel Xeon), summing to 89 s.", "BoltzTraP2, band interpolation and Boltzmann transport, 2 runs (6 atoms, 10 bands): 7 s (111 irreducible k-points) and 8 s (231 irreducible k-points) on 4 vCPUs (AMD EPYC).", "Together these used 25 vCPU-minutes."]}}